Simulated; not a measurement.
{"formula": "TaNb2Mo3", "space_group": "P4/mmm", "property": "surface energy and work function", "of": {"face": "(1 0 0)", "terminations": ["3 Mo, with TaNb2 at 1.61 Å beneath it as cut", "TaNb2, with 3 Mo at 1.61 Å beneath it as cut"]}, "method": {"name": "r²SCAN on a slab", "program": "dft", "known_error": "In our r²SCAN tests, work functions were 0.2 eV too low on average and up to 0.7 (37 faces of 16 crystals), and five elements' mean surface energies within 21% of measurement; compounds' are untested."}, "notes": ["The surface stress is rough: in our test on one face of a metal, it went from 0.8 to 1.9 N/m with the mesh and the thickness.", "The slab's two sides differ, so its energy and stress are their means, and any pair of numbers is in the order of the terminations.", "The slab is bare and stoichiometric. A learned potential (PET-OMat) chose its cut and starting positions, from which r²SCAN relaxed it, with its middle held. A reconstruction may have been missed, and no other thickness was tried.", "The values leave out spin–orbit coupling."], "values": {"mean_surface_energy_J_per_m2": 3.34, "work_function_eV": [3.87, 3.84], "mean_tensile_surface_stress_averaged_over_directions_N_per_m": 1.7, "outer_atoms_move_out_from_slab_middle_A": [{"Mo": {"least": -0.2, "greatest": 0.01}}, {"Ta": -0.18, "Nb": -0.12}]}, "structure": {"cell": {"a": 3.217, "c": 9.659}, "sites": [["Ta", "1a", 0, 0, 0], ["Nb", "2g", 0, 0, 0.3331], ["Mo", "1d", 0.5, 0.5, 0.5], ["Mo", "2h", 0.5, 0.5, 0.1669]], "relaxed_in": "r²SCAN", "starting_structure": "a calculated one from the Open Quantum Materials Database", "slab": {"atoms": 30, "thickness_A": 16.1, "surface_cell": {"a": 3.22, "b": 9.66, "gamma": 90.0}}}, "ground_state": {"method": "r²SCAN", "program": "dft", "energy_above_hull_meV_per_atom": 2, "magnetic_order": "none"}, "notes_on_the_results": {"notes": ["Relaxing forms new Mo–Mo bonds of 2.39 Å in place of severed ones.", "The cut breaks 25.7 Nb–Mo (2.78 to 2.79 Å), 12.9 Ta–Mo (2.79 Å), 9.7 Mo–Mo (3.22 Å), 6.4 Nb–Nb (3.22 Å) and 3.2 Ta–Ta (3.22 Å) bonds per nm², for the two new faces together.", "Another cut of this face gives 3.26 J/m²."]}, "run_times": {"this_property": ["The learned potential PET-OMat, first guess at the structure, which DFT may not use (6 atoms): 8 s on 4 vCPUs (AMD EPYC).", "The learned potential PET-OMat, screening and relaxations of candidate slabs, 3 runs (at most 112 atoms): from 23 s (1 face) to 2.4 min (14 faces) on 16 vCPUs, summing to 4.4 min.", "r²SCAN relaxation in a fixed cell, 5 runs (cell with vacuum): from 18 s (12 atoms, 144 k-points, 4 steps) to 3.8 min (60 atoms, 24 k-points, 7 steps) on 16 vCPUs (Intel Xeon), summing to 8.0 min.", "r²SCAN single point, 6 runs: from 12 s (12 atoms, 1,071 k-points) to 2.5 min (60 atoms, 51 k-points, cell with vacuum) on 16 vCPUs, summing to 7.1 min.", "r²SCAN single point, 4 runs: from 24 s (6 atoms, 2,023 k-points) to 62 s (12 atoms, 289 k-points, cell with vacuum) on 4 vCPUs (Intel Xeon), summing to 3.0 min.", "Together these used 5.4 vCPU-hours.", "These runs were for 5 cuts of its faces together."]}}